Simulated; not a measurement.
{"formula": "AgCrSnSe3", "space_group": "Cmcm", "property": "a calculation that gave no result", "of": {"calculation": "magnetocrystalline anisotropy", "settings": {"functional": "r2SCAN", "self-consistent": false}}, "method": {"name": "magnetocrystalline anisotropy, for the crystal as relaxed in r²SCAN", "program": "dft"}, "notes": ["The remaining notes are on the crystal's structure and ground state.", "r²SCAN can choose the wrong magnetic order, or give one to a crystal that really has none."], "caution": "The crystal's structure or ground state is in some doubt; see the notes after the results.", "structure": {"cell": {"a": 3.771, "b": 14.63, "c": 10.288}, "sites": [["Ag", "4c", 0, 0.3225, 0.25], ["Cr", "4a", 0, 0, 0], ["Sn", "4c", 0, 0.6703, 0.25], ["Se", "4c", 0, 0.0372, 0.25], ["Se", "8f", 0, 0.3835, 0.0194]], "relaxed_in": "r²SCAN", "starting_structure": "a calculated one from the Open Quantum Materials Database"}, "ground_state": {"method": "r²SCAN", "program": "dft", "energy_above_hull_meV_per_atom": 56, "magnetic_order": "antiferromagnetic"}, "notes_on_the_results": {"notes": ["The anisotropy is not settled, since the spins' response to spin–orbit coupling comes out unstable. An unstable response may be the method's fault, or the calculated collinear order may be no minimum.", "The remaining notes are on the crystal's structure and ground state.", "Without a U, the gap in r²SCAN of a compound with moments on an open d shell can be several times too narrow."]}, "run_times": {"this_calculation": ["r²SCAN single point with force-theorem magnetic anisotropy, stopped by an error, 3 runs (24 atoms, 32 k-points, spin-polarised): 2.5 to 3.8 min each on 16 vCPUs (AMD EPYC), summing to 9.4 min."]}}